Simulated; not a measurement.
{"formula": "AgAuZn", "space_group": "Imm2", "property": "optical response and colour of a metal", "method": {"name": "r²SCAN", "program": "dft", "known_error": "In our tests on 21 metals, its reflectance near 633 nm missed the measured one by 4 percentage points in the median, but by 19 to 28 in copper, TiN and AuAl₂, and in an earlier test by 38 in VN."}, "notes": ["The spectrum is that of independent particles, without local fields or spin–orbit coupling. The free electrons' damping isn't calculated, but taken as 0.1 eV. The transitions between bands are smeared by 0.1 eV, and their lifetimes, which would smooth peaks and dips, are left out.", "A reflectance is a flat surface's at normal incidence, and the colour is that of its mirror reflection in daylight. They and ε are means over polarisations. The film is free-standing and has that mean ε, and the sunlight is AM1.5G. The sphere is far smaller than the wavelength, and a value for a range is a mean over photon energy.", "r²SCAN puts the filled d bands of Ag and Au too high, so any transitions from them begin too low, in a true metal by some tenths of an eV.", "The lowest plasmon is taken as the first energy at which ε₁ rises through zero with an ε₂ under 2, or under 5 if that zero is sharp."], "caution": "The crystal's structure or ground state is in some doubt; see the notes after the results.", "values": {"unscreened_plasma_energy_of_free_electrons_eV": 8.75, "least_unscreened_plasma_energy_over_polarisations_eV": 8.2, "polarisation_of_plasmon_and_onset": "none, as they are those of the mean ε", "lowest_plasmon_eV": null, "interband_onset_eV": null, "reflectance_percent": {"450 nm": 62, "550 nm": 79, "633 nm": 88, "650 nm": 89}, "permittivity_at_633_nm": {"ε1": -18, "ε2": 5.7}, "interband_ε2": {"0.5 eV": 17, "0.75 eV": 22, "1 eV": 32, "1.25 eV": 17, "1.5 eV": 11, "2 eV": 4.5, "3 eV": 5.7, "5 eV": 3.6}, "plasmonic_quality_−ε1/ε2_at_633_nm": 3.2, "colour_CIELAB": {"L*": 91, "a*": 2, "b*": 13, "C*": 13}, "sunlight_absorbed_by_an_opaque_piece_percent": 17, "daylight_through_a_10_nm_film_percent": 43, "width_of_hyperbolic_range_eV": 0.0, "absorption_of_a_small_sphere_in_water_um2_per_um3": {"400 to 700 nm": 25, "700 to 1350 nm": 1.3}, "mean_interband_ε2_from_800_to_2500_nm": 21}, "structure": {"cell": {"a": 3.02, "b": 3.394, "c": 9.488}, "sites": [["Ag", "2a", 0, 0, 0], ["Au", "2a", 0, 0, 0.3108], ["Zn", "2a", 0, 0, 0.6611]], "relaxed_in": "r²SCAN", "starting_structure": "a calculated one from the Alexandria database"}, "ground_state": {"method": "r²SCAN", "program": "dft", "energy_above_hull_meV_per_atom": 43, "magnetic_order": "none"}, "notes_on_the_results": {"notes": ["The free electrons' plasma energy is 8.75 eV (9.1 along a, 8.9 along b and 8.2 along c). The mean ε₁ first rises through zero at 6.26 eV, but with an ε₂ of 3.2 that is too damped to count as a plasmon. With such a loss a zero counts only if its width is under a fifth of its energy, and this one's width is more than that energy. The mean ε has no plasmon up to 22 eV.", "Up to 8 eV, the mean ε₂ of the transitions between bands has local peaks of 34 at 1.0 eV and 6.2 at 3.5 eV. It is already over 1 at 0.3 eV, the lowest energy that is looked at, so no onset is given.", "At 633 nm, depending on the polarisation, it reflects 91% along a, 89% along b and 85% along c, a contrast of 6 points.", "Between 0.5 and 5 eV, a small sphere of it in water absorbs with its most prominent peak at 4.94 eV, where its cross-section for each volume is 110 μm² per μm³ and ε is −1.7 + 3.4i for the polarisation that absorbs most. The sphere's plasmon needs ε₁ near −3.5 and a small ε₂.", "From 6.06 eV to 6.53 eV, ε₁ is negative for one polarisation and positive for another. But to count as hyperbolic it has to be larger in size than ε₂ in both, and no such range is 0.05 eV wide. Within that stretch it comes nearest at 6.25 eV, where ε is 0.15 + 3.3i along a, −0.03 + 3.1i along b and −0.15 + 3.2i along c.", "The remaining notes are on the crystal's structure and ground state.", "The crystal lies 43 meV per atom above another structure of this formula, one built by analogy with a form of CeAuZn, in space group P6_3/mmc."]}, "run_times": {"this_property": ["r²SCAN single point with independent-particle optics (3 atoms, 1,176 k-points, 42 bands, k·p interpolation between the k-points): 68 s on 4 vCPUs (Intel Xeon)."]}}